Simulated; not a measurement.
{"formula": "CuSn4", "space_group": "P4/mmm", "property": "Bader charges", "method": {"name": "r²SCAN, with Bader's analysis of the density", "program": "our DFT code", "known_error": "In our tests on over 100 crystals, our DFT code's and VASP's mean charges of an element differed by 0.01 e in the median, and by about 0.3 e at most, in perchlorates, where our DFT code's match a calculation with all the electrons."}, "notes": ["A Bader charge is not an oxidation state: in a salt it's usually smaller, and in an alloy it also counts how the atoms share the space.", "Our own script averages the atoms' charges, and gives any maximum of the density on a bond between two like atoms of a non-metal or metalloid to those atoms.", "Electrons between the atoms, as in an electride, count as an atom's unless the density has a maximum there.", "The values leave out spin–orbit coupling.", "The remaining notes are on the crystal's structure and ground state.", "r²SCAN puts grey tin, the reference for Sn, about 0.1 eV per atom too far below white tin, the metal (against the real difference in Mehl et al., arXiv:2010.07168). So a metal's formation energy can be about 0.1 eV too high for each Sn atom, as our fit to measured intermetallics also finds, with a wide scatter. That changes its energy above the hull only where elemental Sn is a competing phase."], "values": {"mean_charges_e": {"Cu": -0.24, "Sn": 0.06}, "mean_basin_volumes_Å3": {"Cu": 15.3, "Sn": 27.3}}, "structure": {"cell": {"a": 4.418, "c": 6.374}, "sites": [["Cu", "1a", 0, 0, 0], ["Sn", "4i", 0, 0.5, 0.2618]], "relaxed_in": "r²SCAN", "starting_structure": "a calculated one from the Alexandria database"}, "ground_state": {"method": "r²SCAN", "program": "our DFT code", "energy_above_hull_meV_per_atom": 129, "magnetic_order": "none"}, "notes_on_the_results": {"notes": ["The remaining notes are on the crystal's structure and ground state.", "The crystal's relaxation began in space group P4/nbm with 10 atoms in the primitive cell, and ended within 0.03 Å of the higher symmetry of space group P4/mmm."]}, "run_times": {"this_property": ["Our DFT code, r²SCAN single point with Bader charges (5 atoms, 720 k-points): 18 s on 4 vCPUs (Intel Xeon)."]}}